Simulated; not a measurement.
{"subject": "Diffusion of one Ir adatom on bare rutile TiO₂(110)", "series": ["Adatoms on bare rutile TiO₂(110), in which the adatom changes", "Ir adatoms on bare faces of compounds and semiconductors, in which the substrate changes"], "substrate": "The cell has Ti₃₆H₁₂O₇₈ and one adatom, in 10.97 × 10.97 Å at 72°, and is 25.6 Å high. The slab was cut from the bulk crystal, with 3 trilayers, of which the lowest is held. Its back has split water, which stands in for the crystal below. Its lattice constants are r²SCAN+rVV10's. Binding on this face swings with the number of layers. On the bare slab, split water is bound about 0.1 eV (8%) more strongly than the mean for six and seven layers, and NH₃ within 2% of it. The slab's highest filled level lies in its lower half, about 0.3 eV inside the upper half's gap. The clean slab was relaxed in each semilocal method, also from one random shake, which found nothing lower by over 0.02 eV.", "method": {"r²SCAN+rVV10": "Plane-wave PAW in the DFT code, with a cutoff of 570 eV (the middle of a smooth one), 2 × 2 k-points centred on Γ, Gaussian smearing of 0.01 eV extrapolated to zero, and a dipole correction. Spin is collinear, with a free moment. Each site and saddle is converged to 0.03 eV/Å on DFT's own forces, and each saddle's DFT curvature along its path is negative or nearly zero, unless a doubt says otherwise. Forces had an SCF tolerance of 1e-6 eV an atom, which is looser than the default. Each energy had the default, and the program's search for lower electronic states.", "rev-vdW-DF2": "Converged in the same way in the same cell, with a cutoff of 510 eV. Its points began at r²SCAN+rVV10's, and it had no search of its own for other sites or paths.", "PBEsol": "Converged in the same way in the same cell, with a cutoff of 510 eV. Its points began at r²SCAN+rVV10's, and it had no search of its own for other sites or paths.", "HSE06+D3(BJ)": "Single points on r²SCAN+rVV10's structures, at 510 eV, with the search for lower electronic states. D3 has its published weights, under which its coefficients can jump along a path, so the barriers are HSE06's without it. Only each route's highest saddle was repeated.", "search": "The learned potential PET-MAD-S v1.6.0, corrected to this case's 427 r²SCAN+rVV10 points, proposed the structures. From 16 unlike places it found 18 sites and traced 52 paths between sites. Exchange with the surface's atoms isn't covered. Every energy here is DFT's, but which sites a saddle joins, and the stability of each point in other directions, rest on that corrected potential. Routes that stop at a minimum beneath the surface weren't sought.", "left_out": "The energies have no zero-point or thermal part, and no spin–orbit coupling. The cell is neutral, and the surface has no defects but those named."}, "known_errors": ["Against 87 measured barriers on flat faces, mostly of metals, r²SCAN+rVV10's median error is 26% (0.08 eV), more often too high than too low, which misses our mark of 20%. Between cases that share an adatom or a substrate and differ by over 0.1 eV, it has the right order in 169 of 186 pairs, with a mean error of 47% of the mean difference. The measurements have errors too, and those of different laboratories sometimes differ severalfold. Only 9 of them aren't on metals (Ge(001), Si(001), TiO2(110), graphene), and there the median error is 31% (0.09 eV), or 26% in PBEsol.", "Against 26 measured adsorption energies of metal atoms, nearly all on metals, r²SCAN+rVV10's median error is 26% (0.53 eV; always guessing the measured median gives 15%), and it binds too strongly in 21. That misses our mark of 10%.", "A harder search from other starts, begun on another potential, was made for 19 random cases of this sort (4 slower ones, on the less symmetric faces above all, had not ended, and may do worse). It changed 1 of 18 barriers by over 0.03 eV (+0.12 eV), and 3 more had a value in only one of the searches. Rearranged structures are only met by chance, and it met one over 0.1 eV below the usual search's lowest in 4 of those cases. In one its lowest site was 0.1 eV (3%) lower.", "Thicker or wider slabs of this sort weren't tried with an adatom."], "meanings": "An adsorption energy is from the clean slab and the free atom, and is negative where the atom binds. A barrier for hopping is the highest saddle on the lowest route that was found from the adatom's lowest site to a copy of it, less that site's energy. A structure counts as rearranged, and not as a site, if an atom of the slab has left its place, or if the adatom lies over 2 Å below where it would touch the slab from above (by covalent radii).", "doubts": ["Some of these results are doubtful; see the notes after them."], "energies_eV": {"adsorption energy": {"r²SCAN+rVV10": -2.76, "rev-vdW-DF2": -3.13, "PBEsol": -3.628, "HSE06+D3(BJ)": -2.398}, "adsorption energy in the rearranged structure": {"r²SCAN+rVV10": -3.024}}, "not_found": ["The barrier for hopping in the easiest direction isn't given in r²SCAN+rVV10, rev-vdW-DF2, PBEsol and HSE06, as r²SCAN+rVV10's lowest route runs below the site from which it starts, by 2.83 eV on the corrected potential (though DFT converged no well as deep), so the atom may be trapped on the way. That route's top lies 0.43, 0.39, 0.32 and 0.58 eV above the site.", "The barrier for hopping in any other direction isn't given in r²SCAN+rVV10, rev-vdW-DF2, PBEsol and HSE06, as r²SCAN+rVV10's lowest route runs below the site from which it starts, by 2.83 eV on the corrected potential (though DFT converged no well as deep), so the atom may be trapped on the way. That route's top lies 0.53, 0.56, 0.70 and 0.81 eV above the site."], "agreement_between_methods": ["The adsorption energy spans 1.230 eV among these 4 methods, or 41% of their mean size.", "They agree on the sign of each energy that more than one of them gives."], "sites_and_saddles_in_r²SCAN+rVV10": {"lowest site": {"nearest_neighbours_A": "1 O at 1.85, 1 O at 2.02, 1 Ti at 2.27", "height_over_the_clean_slab's_outermost_atom_A": 0.7, "most_displaced_atom_of_the_slab": "O, by 1.36 Å, with its neighbours 1 Ti at 1.84, 1 Ir at 1.85 Å", "adatom's_Bader_charge_e": 0.34, "adatom's_Hirshfeld_moment_muB": 0.77, "cell's_moment_muB": 1.0, "highest_filled_and_lowest_empty_level_at_the_sampled_k_points_from_the_vacuum_eV": {"r²SCAN+rVV10": [-6.16, -5.31], "HSE06+D3(BJ)": [-6.58, -4.92]}, "atoms_around_the_adatom_A": "Ir 0.00 0.00 0.00; O -1.46 -1.07 0.40; O 1.55 1.13 -0.62; Ti 0.40 0.29 -2.22; Ti -1.95 -1.43 -1.33; O 1.59 -1.34 -2.02; O -0.79 1.91 -2.03; O -0.89 -0.66 -3.17; O -3.16 0.16 -1.71; O -0.80 -3.07 -1.71; Ti 2.73 2.00 -1.70; O 1.69 1.23 -3.28; Ti -2.72 2.02 -2.14; Ti 1.11 -3.21 -2.14; O -3.30 -2.42 -0.63"}, "saddle of the hop in the easiest direction, whose barrier isn't given": {"energy_over_the_lowest_site_eV": 0.435, "nearest_neighbours_A": "1 O at 1.86, 1 O at 2.13, 1 O at 2.32, 1 Ti at 2.34, 1 Ti at 2.71", "height_over_the_clean_slab's_outermost_atom_A": 0.36, "most_displaced_atom_of_the_slab": "O, by 1.33 Å, with its neighbours 1 Ir at 1.86, 1 Ti at 1.86 Å", "adatom's_Bader_charge_e": 0.3, "adatom's_Hirshfeld_moment_muB": 0.73, "cell's_moment_muB": 1.0, "highest_filled_and_lowest_empty_level_at_the_sampled_k_points_from_the_vacuum_eV": {"r²SCAN+rVV10": [-5.79, -5.31], "HSE06+D3(BJ)": [-6.34, -4.94]}, "adatom's_rough_share_of_the_motion_along_the_path": 0.73, "atoms_around_the_adatom_A": "Ir 0.00 0.00 0.00; O -1.63 -0.63 0.61; O 1.24 1.69 -0.41; O 1.32 -0.43 -1.86; Ti -0.03 1.18 -2.02; Ti -2.36 -0.76 -1.09; Ti 0.57 -2.24 -1.68; O -1.32 -2.41 -1.52; O -1.27 0.11 -2.89; O -1.18 2.64 -1.53; Ti 3.18 -0.78 -1.83; O 2.54 -2.52 -1.36; Ti 2.39 2.69 -1.37; O 1.31 2.06 -2.99; O -3.50 0.92 -1.35; O -3.70 -1.67 -0.29; O 3.64 1.13 -1.49"}, "saddle of the hop in another direction, whose barrier isn't given": {"energy_over_the_lowest_site_eV": 0.528, "nearest_neighbours_A": "1 O at 1.84, 1 O at 2.07, 1 O at 2.11, 1 Ti at 2.32, 1 Ti at 2.72", "height_over_the_clean_slab's_outermost_atom_A": 0.43, "most_displaced_atom_of_the_slab": "O, by 1.31 Å, with its neighbours 1 Ir at 1.84, 1 Ti at 1.88 Å", "adatom's_Bader_charge_e": 0.56, "adatom's_Hirshfeld_moment_muB": 0.24, "cell's_moment_muB": 0.35, "highest_filled_and_lowest_empty_level_at_the_sampled_k_points_from_the_vacuum_eV": {"HSE06+D3(BJ)": [-5.27, -5.13]}, "adatom's_rough_share_of_the_motion_along_the_path": 0.25, "atoms_around_the_adatom_A": "Ir 0.00 0.00 0.00; O 1.58 0.75 0.59; O -1.30 -1.54 -0.45; O -1.28 0.73 -1.51; Ti 0.00 -1.01 -2.08; Ti 2.28 0.96 -1.15; O 1.12 -2.46 -1.63; O 1.18 0.10 -2.94; O 1.18 2.59 -1.50; Ti -0.77 2.64 -1.82; O 3.43 -0.71 -1.41; Ti -2.44 -2.52 -1.44; O -1.40 -1.78 -3.04; Ti -3.19 0.91 -1.85; O 3.63 1.85 -0.35; O -3.71 -0.94 -1.53; O -2.67 2.77 -1.49"}, "other site 1": {"energy_over_the_lowest_site_eV": 0.117, "nearest_neighbours_A": "1 O at 1.96, 1 O at 2.17, 1 Ti at 2.37, 1 Ti at 2.84", "height_over_the_clean_slab's_outermost_atom_A": 0.48, "most_displaced_atom_of_the_slab": "O, by 0.31 Å", "adatom's_Bader_charge_e": 0.26, "adatom's_Hirshfeld_moment_muB": 0.74, "cell's_moment_muB": 1.0, "highest_filled_and_lowest_empty_level_at_the_sampled_k_points_from_the_vacuum_eV": {"r²SCAN+rVV10": [-5.86, -4.7]}, "atoms_around_the_adatom_A": "Ir 0.00 0.00 0.00; O -0.32 -0.43 -1.88; O 1.89 -0.92 -0.50; Ti 0.20 1.60 -1.73; Ti 0.90 -2.10 -1.69; O -0.31 -2.80 -0.52; Ti -2.28 -0.17 -1.86; O -1.80 1.66 -1.66; O 2.14 1.47 -1.72; Ti 3.28 -0.19 -1.59; O -2.72 -2.07 -1.60; O 0.66 3.43 -1.54; O 2.13 -1.16 -3.05; O 0.16 1.56 -3.71"}, "rearranged structure": {"energy_over_the_lowest_site_eV": -0.264, "nearest_neighbours_A": "1 O at 1.93, 1 O at 1.95, 1 O at 2.05, 1 Ti at 2.51, 1 Ti at 2.64, 1 Ti at 2.82", "height_over_the_clean_slab's_outermost_atom_A": 0.38, "most_displaced_atom_of_the_slab": "O, by 3.07 Å, with its neighbours 1 Ti at 1.78, 1 Ir at 1.95 Å", "adatom's_Bader_charge_e": 0.57, "adatom's_Hirshfeld_moment_muB": 0.0, "cell's_moment_muB": 0.49, "atoms_around_the_adatom_A": "Ir 0.00 0.00 0.00; O -0.16 0.20 -1.92; O 0.32 1.86 0.49; O -0.25 -1.98 -0.45; Ti 0.32 2.14 -1.27; Ti 0.96 -1.54 -1.92; Ti -2.15 0.44 -1.76; O -1.68 2.26 -1.49; O -2.62 -1.46 -1.54; O 2.28 2.04 -1.58; O 2.26 -0.50 -2.84; Ti -1.46 -3.10 -1.44; O -0.21 -2.36 -2.99; O 2.19 -2.92 -1.43; Ti 3.58 0.58 -1.78"}}, "clean_surface": {"band_edges_on_a_Γ_centred_2x2_mesh_from_the_vacuum_eV": {"r²SCAN+rVV10": [-7.53, -5.3], "HSE06+D3(BJ)": [-8.27, -4.88]}, "the_same_at_the_k_points_of_the_adatom's_runs,_which_can_miss_the_edges": {"r²SCAN+rVV10": [-7.53, -5.3], "HSE06+D3(BJ)": [-8.27, -4.88]}}, "free_atom": {"moment_muB": {"r²SCAN+rVV10": 3.0, "rev-vdW-DF2": 3.0, "PBEsol": 3.0, "HSE06+D3(BJ)": 3.0}}, "notes_on_the_results": {"doubts": ["The search in r²SCAN+rVV10 ended with a site or path that DFT hadn't converged and that might change a barrier.", "r²SCAN+rVV10 converged on a lower minimum than the one given, which the search's last paths don't include, so it may have missed a lower site.", "The search met a structure in which the atom has gone beneath the surface, or displaced or reacted with its atoms, and which is 0.26 eV lower in r²SCAN+rVV10. So any barriers are those of a metastable adatom, and the barrier to that structure, which wasn't calculated, may be lower.", "In r²SCAN+rVV10 a path between sites that is lower than the hop leads down into a rearranged structure, on the corrected potential. It wasn't counted as a hop, so the atom may well sink or react before it hops, and no rates are given.", "In r²SCAN+rVV10 the saddle of the hop in another direction and rearranged structure have partly filled or nearly touching levels, so the energy and moment there may depend on the cell and the k-mesh, and no polaron was sought."]}, "run_times": ["r²SCAN+rVV10 relaxation of a clean slab (126 atoms): 224 s on 16 vCPUs (AMD EPYC).", "search for sites and paths on the learned potential PET-MAD-S v1.6.0 (127 atoms): 2,068 s on 16 vCPUs (AMD EPYC).", "r²SCAN+rVV10 single points that steer the search in the DFT code, 32 runs (127 atoms): 254 to 1,217 s each on 16 vCPUs (AMD EPYC, AMD EPYC 9755, Intel Xeon, Intel Xeon 6975P-C).", "search for sites and paths on the learned potential PET-MAD-S v1.6.0, corrected to the DFT points so far, 9 runs (127 atoms): 8,572 to 20,132 s each on 16 vCPUs (AMD EPYC, Intel Xeon).", "r²SCAN+rVV10 points that settle a minimum, and its search for lower states, in the DFT code, 4 runs (127 atoms): 761 to 3,957 s each on 16 vCPUs (AMD EPYC, Intel Xeon, Intel Xeon 6975P-C).", "r²SCAN+rVV10 points that settle a saddle, and its search for lower states, in the DFT code, 10 runs (127 atoms): 573 to 16,275 s each on 16 vCPUs (AMD EPYC, Intel Xeon, Intel Xeon 6975P-C).", "r²SCAN+rVV10 single points that steer the search in the DFT code, 7 runs (127 atoms): 14 to 26 s each on one H100.", "r²SCAN+rVV10 points that settle a minimum, and its search for lower states, in the DFT code, 4 runs (127 atoms): 110 to 164 s each on one H100.", "r²SCAN+rVV10 points that settle a saddle, and its search for lower states, in the DFT code, 23 runs (127 atoms): 73 to 560 s each on one H100.", "r²SCAN+rVV10 single point of a clean slab, with the search for lower states, in the DFT code (126 atoms): 165 s on 16 vCPUs (AMD EPYC).", "r²SCAN+rVV10 states of a free atom in the DFT code (1 atoms): 242 s on 8 vCPUs (AMD EPYC).", "r²SCAN+rVV10 single point of a clean slab, for its band edges, in the DFT code (126 atoms): 7 s on one H200.", "r²SCAN+rVV10 single points for the adatom's vibrations in the DFT code, 2 runs (127 atoms): 32 to 37 s each on one H100.", "rev-vdW-DF2 relaxation of a clean slab, 2 runs (126 atoms): 96 to 122 s each on 16 vCPUs (AMD EPYC).", "rev-vdW-DF2 single point of a clean slab, with the search for lower states, in the DFT code (126 atoms): 96 s on 16 vCPUs (AMD EPYC).", "rev-vdW-DF2 states of a free atom in the DFT code (1 atoms): 81 s on 8 vCPUs (AMD EPYC).", "rev-vdW-DF2 points that settle a saddle, and its search for lower states, in the DFT code, 3 runs (127 atoms): 66 to 145 s each on one H100.", "rev-vdW-DF2 points that settle a minimum, and its search for lower states, in the DFT code, 3 runs (127 atoms): 44 to 89 s each on one H100.", "PBEsol relaxation of a clean slab, 2 runs (126 atoms): 41 to 105 s each on 16 vCPUs (AMD EPYC).", "PBEsol single point of a clean slab, with the search for lower states, in the DFT code (126 atoms): 71 s on 16 vCPUs (AMD EPYC).", "PBEsol states of a free atom in the DFT code (1 atoms): 33 s on 8 vCPUs (AMD EPYC).", "PBEsol points that settle a saddle, and its search for lower states, in the DFT code, 3 runs (127 atoms): 55 to 266 s each on one H100.", "PBEsol points that settle a minimum, and its search for lower states, in the DFT code, 3 runs (127 atoms): 44 to 66 s each on one H100.", "HSE06+D3(BJ) single point of a clean slab, with the search for lower states, in the DFT code (126 atoms): 57 s on one H200.", "HSE06+D3(BJ) states of a free atom in the DFT code (1 atoms): 86 s on 8 vCPUs (AMD EPYC).", "HSE06+D3(BJ) single point of a clean slab, for its band edges, in the DFT code (126 atoms): 9 s on one H200.", "HSE06+D3(BJ) single points, with the search for lower states, in the DFT code (127 atoms): 197 s on one H100."]}